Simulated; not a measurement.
{"formula": "MnZn2", "space_group": "I4/mmm", "property": "plasma frequency and Fermi velocity", "method": {"name": "r²SCAN", "program": "The DFT code and BoltzTraP2 26.3.1", "known_error": "In our tests on 28 metals, its plasma frequencies missed the measured ones by 13% in the median and were mostly too high, most of all in the magnets Fe and FeSn, at 1.7 and 2.6 times the measured."}, "notes": ["BoltzTraP2 interpolated the bands from 387 irreducible k-points. The sums over the Fermi surface are at 300 K, without spin–orbit coupling. The plasma frequency is Drude's, unscreened. All electrons are taken to have one mean free path λ, which isn't calculated. Correlations that make electrons heavier are left out.", "These are the figures of the magnetic order that is given, and can change much with that order.", "The remaining notes are on the crystal's structure and ground state.", "r²SCAN can give a metal moments that are too large, or that the real one lacks, and can choose the wrong order.", "r²SCAN's large moments on Mn made several metals' volumes over 5% too large in our tests."], "caution": "The crystal's structure or ground state is in some doubt; see the notes after the results.", "structure": {"cell": {"a": 2.78, "c": 11.033}, "sites": [["Mn", "2a", 0, 0, 0], ["Zn", "4e", 0, 0, 0.3318]], "relaxed_in": "r²SCAN", "starting_structure": "a calculated one from the Alexandria database"}, "values": {"plasma_frequency_eV": 7.44, "rms_fermi_velocity_1e5_m_per_s": 9.3, "resistivity_times_mean_free_path_1e-16_ohm_m2": 9.12, "lowest_plasma_frequency_eV": 7.44, "highest_plasma_frequency_eV": 7.45, "resistivity_times_mean_free_path_along_best_axis_1e-16_ohm_m2": 9.11, "resistivity_times_mean_free_path_along_worst_axis_1e-16_ohm_m2": 9.15, "spin_polarisation_of_current_percent": 43}, "ground_state": {"method": "r²SCAN", "program": "dft", "energy_above_hull_meV_per_atom": 27, "magnetic_order": "ferromagnetic", "kind_of_order_is_decided_in_this_method": false}, "notes_on_the_results": {"notes": ["The plasma frequency is 7.44 eV in the ab plane and 7.45 along c, with a root mean square of 7.44.", "The resistivity times λ is 9.11 × 10⁻¹⁶ Ω m² in the ab plane and 9.15 along c, with a harmonic mean of 9.12.", "The mean plasma frequency is 6.30 eV for the majority spin and 3.96 eV for the minority spin, which add in squares. In these sums the two spins have 0.13 and 0.22 states per eV and atom, with root-mean-square velocities of 13.1 and 6.19 × 10⁵ m/s. With one relaxation time, the current's spin polarisation is 43%, in favour of the majority spin.", "The remaining notes are on the crystal's structure and ground state.", "Another structure of this formula, one built by analogy with a form of MnBe₂, in space group P6_3/mmc, lies 27 meV per atom below the crystal.", "The magnetic order is undecided, since the lowest states are too close to rank with confidence."]}, "run_times": {"this_property": ["r²SCAN single point with band energies (3 atoms, 6,272 k-points, bands at 161 k-points, spin-polarised): 50 s on 4 vCPUs (Intel Xeon).", "r²SCAN single point with band energies, 2 runs (3 atoms, 6,272 k-points, spin-polarised): 8 s (bands at 387 k-points) and 18 s (bands at 320 k-points) on 16 vCPUs.", "BoltzTraP2, band interpolation and Boltzmann transport, 2 runs (3 atoms): 14 s (5 bands, 161 irreducible k-points) and 19 s (6 bands, 387 irreducible k-points) on 4 vCPUs (Intel Xeon).", "Together these used 12 vCPU-minutes."]}}